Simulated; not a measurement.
{"formula": "Li2NiCr(PO4)2", "space_group": "P2_1/m", "property": "electric field gradients and quadrupole couplings", "method": {"name": "r²SCAN+U (U = 2.4 eV on Ni and 1 eV on Cr)", "program": "our DFT code", "known_error": "In our tests on 74 crystals, none a known magnet or with a U, 83 quadrupole couplings lay typically 10% from the measured ones, but small ones can be far off, and in four salts with nearly degenerate d orbitals Fe's Mössbauer splittings were mostly 1.6 to 3 times too large."}, "notes": ["The gradients are for atoms at rest. Vzz is the tensor's principal value of largest size. A coupling is the size of eQVzz/h, for the isotope's tabulated quadrupole moment Q (Stone, IAEA, INDC(NDS)-0833, 2021). A site's number counts its element's sites in the structure's order.", "The gradient at Ni is less sure than the known error says. In our repeats of gradients over 0.3 × 10²¹ V/m² that passed our other checks, our DFT code's and VASP's sizes differed by over a quarter at 17 of 48 sites of Ni and 12 of 44 of Ir, against 4% of all others.", "The gradients are those of the magnetic state, whose order, uneven filling of the orbitals or slight distortion can give a site a gradient or an asymmetry that the structure's symmetry forbids. Where it makes a site's atoms differ, the largest is given. An NQR line leaves out the hyperfine field of that order, which would split it.", "The remaining notes are on the crystal's structure and ground state.", "In our tests on oxides, the gap in r²SCAN with a U missed measured ones by 0.5 eV on average, and was about as often too wide as too narrow.", "r²SCAN+U can choose the wrong magnetic order, or give one to a crystal that really has none."], "caution": "Some of these results are doubtful; see the notes after them.", "values": {"sites": {"Li1": {"Vzz_1e21_V_per_m2": -0.045, "asymmetry": 0.85, "Vzz_axis": "at 79° to its shortest bond (to O)", "isotope": "7Li", "quadrupole_coupling_size_MHz": 0.043, "highest_NQR_line_MHz": 0.024}, "Li2": {"Vzz_1e21_V_per_m2": 0.07, "asymmetry": 0.25, "Vzz_axis": "at 74° to its shortest bond (to O)", "isotope": "7Li", "quadrupole_coupling_size_MHz": 0.068, "highest_NQR_line_MHz": 0.034}, "Ni": {"Vzz_1e21_V_per_m2": -1.64, "asymmetry": 0.09, "isotope": "61Ni", "quadrupole_coupling_size_MHz": 6.41, "highest_NQR_line_MHz": 3.21}, "Cr": {"Vzz_1e21_V_per_m2": 9.2, "asymmetry": 0.1, "isotope": "53Cr", "quadrupole_coupling_size_MHz": 33.4, "highest_NQR_line_MHz": 16.7}, "P1": {"Vzz_1e21_V_per_m2": -1.38, "asymmetry": 0.31}, "P2": {"Vzz_1e21_V_per_m2": -0.73, "asymmetry": 0.76}, "O1": {"Vzz_1e21_V_per_m2": 8.61, "asymmetry": 0.5, "isotope": "17O", "quadrupole_coupling_size_MHz": 5.33, "highest_NQR_line_MHz": 1.53}, "O2": {"Vzz_1e21_V_per_m2": 8.57, "asymmetry": 0.35, "isotope": "17O", "quadrupole_coupling_size_MHz": 5.3, "highest_NQR_line_MHz": 1.55}, "O3": {"Vzz_1e21_V_per_m2": 8.42, "asymmetry": 0.4, "isotope": "17O", "quadrupole_coupling_size_MHz": 5.21, "highest_NQR_line_MHz": 1.52}, "O4": {"Vzz_1e21_V_per_m2": 8.78, "asymmetry": 0.56, "isotope": "17O", "quadrupole_coupling_size_MHz": 5.43, "highest_NQR_line_MHz": 1.55}, "O5": {"Vzz_1e21_V_per_m2": 8.98, "asymmetry": 0.39, "isotope": "17O", "quadrupole_coupling_size_MHz": 5.56, "highest_NQR_line_MHz": 1.62}, "O6": {"Vzz_1e21_V_per_m2": 7.8, "asymmetry": 0.52, "isotope": "17O", "quadrupole_coupling_size_MHz": 4.83, "highest_NQR_line_MHz": 1.38}}}, "structure": {"cell": {"a": 4.697, "b": 6.074, "c": 10.029, "beta": 91.15}, "sites": [["Li", "2a", 0, 0, 0], ["Li", "2d", 0.5, 0, 0.5], ["Ni", "2e", 0.0211, 0.25, 0.2796], ["Cr", "2e", 0.452, 0.25, 0.7795], ["P", "2e", 0.5827, 0.25, 0.095], ["P", "2e", 0.9127, 0.25, 0.5919], ["O", "2e", 0.2397, 0.25, 0.5984], ["O", "2e", 0.2585, 0.25, 0.1004], ["O", "2e", 0.6912, 0.25, 0.9503], ["O", "2e", 0.7912, 0.25, 0.4476], ["O", "4f", 0.2162, 0.5444, 0.3394], ["O", "4f", 0.2718, 0.551, 0.8347]], "relaxed_in": "r²SCAN+U (U = 2.4 eV on Ni and 1 eV on Cr)", "starting_structure": "a calculated one from the Materials Project"}, "ground_state": {"method": "r²SCAN+U", "program": "our DFT code", "energy_above_hull_meV_per_atom": 56, "magnetic_order": "antiferromagnetic"}, "notes_on_the_results": {"notes": ["Where the asymmetry is near 1, Vzz's sign and axis say little.", "The remaining notes are on the crystal's structure and ground state.", "The lowest calculated mixture of competing phases rests on the fitted energy of Ni, with which that metal's compounds are usually off by 0.1 eV for each of its atoms, and seldom by over 0.3. Alloys and other metal-rich compounds of Ni are left out in r²SCAN+U, and one of them might lower the mixture.", "The electrons with a U may settle in several states, and this is the lowest that a search found in this cell."]}, "run_times": {"this_property": ["Our DFT code, r²SCAN+U single point with electric field gradients (56 atoms, 70 k-points, spin-polarised): 58 s on 16 vCPUs (Intel Xeon)."]}}